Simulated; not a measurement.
{"material": "amorphous Sc₂O₃ on InGaSb₂", "family": "amorphous insulators on silicon, germanium and other cubic channels", "design": {"channel": "InGaSb2", "host": "Sc", "guest": null, "share": 0.1, "nitrogen": 0}, "what": "band alignment of amorphous Sc₂O₃ and InGaSb₂(001), as the mean of 10 stacks", "method": "A stack is periodic, with two abrupt interfaces on InGaSb₂(001), and has no native oxide, interlayer or hydrogen. No fixed charge is added. Both of the channel's faces end in Ga and In. The insulator has just enough extra anions to take the electrons of the faces' cut bonds. The channel is an unstrained, ordered cell of eight atoms, and not a random alloy. The insulator was melted and quenched between the faces by the learned potential PET-MAD, with every mass set to 25 u, under restraints that keep the channel whole, its back bonds free of anions, the anions apart and the film unpolarised. Then r²SCAN relaxed it for up to about eight steps at one k-point, with the channel's inner planes held, and lined up the two sides by the potentials at their atoms. The insulator's edges are medians over 5 cells of the glass alone, which PET-MAD quenched and r²SCAN relaxed. They are from PBE0 with 1/ε∞ of exact exchange, in one snapshot of PET-MAD's zero-point and 300 K vibrations. The channel's edges are HSE06's at r²SCAN's lattice, with the valence edge raised as spin–orbit coupling raises r²SCAN's. The code is our DFT code, but for the channel's lattice and spin–orbit shift and the glass's ε∞, which are VASP's. VASP is version 6.6.1, in our patched build r9 for the channel, and our patched build r10 for the permittivity. Stacks and cells of the glass are tested by their structures, with limits of our own, and those that fail are left out of the means. A stack fails if no chain of bonds leads through its insulator, if it holds a molecule of N₂, or if it partly crystallised. A cell of the glass fails for either of the last two reasons, and also counts as partly crystallised if neighbouring cations' bond-order vectors q₆ overlap by over 0.5 on average. One with a bond between two anions is also run in r²SCAN on 2×2×2 k-points, and fails unless it has a gap of at least 0.5 eV there. Any that fail several tests are counted under only one. The method's own check against measurements was made without these tests. In 1 of the 5 cells of the glass that count, the conduction edge passes over a different number of empty levels in the snapshot than at rest, so its shift with the vibrations is partly a change of level. PET-MAD gives forces in two ways, as the gradient of its energy and by a quicker direct prediction, which needn't agree with it. The glass alone was quenched with the gradient. The stacks, and the glasses in the method's own check against measurements, were quenched with the direct forces. On average, the middles of the stacks' films are 89% as dense as the glass. The optical permittivity is from r²SCAN in VASP.", "check_against_measurements": {"summary": "This method failed its check, against internal photoemission from one group on 12 channels and photoemission from seven groups on silicon. Between channels, a change in the insulator's conduction edge over the channel's valence edge was 0.68 eV off (root mean square), where 0.5 was allowed and predicting no change gives 0.70. A change of insulator was 0.69 eV off for electrons, against 0.64, and 0.87 for holes, against 0.92. Without silica, both were about twice as far off as predicting no change. Against internal photoemission, the conduction edges of insulators other than silica lay 0.5 eV too low on silicon, on average, and 0.5 eV too high on germanium. Barriers for holes were 0.7 eV too high on average, and Al₂O₃'s and HfO₂'s on silicon 0.9 to 2.3 eV too high. Nine of the alloy channels weren't compared, SiGe among them. The channel's gap, which the barrier for electrons subtracts, is unchecked, as are the density, the permittivity and the bonds.", "properties": {}}, "caveats": ["The potential feels no long-range field, and it sets where the ions near the interface end up, and so the interface's dipole. Melting eight pairs again in r²SCAN moved their mean barriers by up to 0.7 eV, and the standard errors leave that out.", "A stack has a gap if r²SCAN gives it over 0.3 eV at its one k-point. The others are averaged in, and the mean is unsound if they are the majority.", "By our own rule, a cell is partly crystallised if its cations' strongest Bragg peak is over half a perfect crystal's. Glassy ones have 0.15 to 0.4 of it, and some lie between.", "The hybrid's gaps of these glasses can miss those of real films by about 2 eV either way. Silica's is 9.9 eV against a measured 8.9 (Afanas'ev and Stesmans, 2000)."], "caution": "Some of these results are doubtful; see the notes after them.", "percent_of_stacks_with_a_gap": 90.0, "channel_gap_ev": 0.12, "values": {"electron_barrier_ev": 2.946, "hole_barrier_ev": 2.735, "insulator_gap_ev": 5.801, "density_g_cm3": 3.718, "optical_permittivity": 4.258}, "standard_errors_of_sampling": {"electron_barrier_ev": 0.136, "hole_barrier_ev": 0.108, "insulator_gap_ev": 0.154, "density_g_cm3": 0.042, "optical_permittivity": 0.049}, "standard_deviation_between_stacks_ev": 0.272, "with_the_glass_edges_from": {"r2scan": {"electron_barrier_ev": 2.361, "hole_barrier_ev": 1.838}, "hse06": {"electron_barrier_ev": 2.857, "hole_barrier_ev": 2.506}, "dielectric_dependent_pbe0_at_rest": {"electron_barrier_ev": 3.181, "hole_barrier_ev": 2.829}}, "tests_of_the_structures": {"stacks": {"calculated": 10, "passed": 10}, "cells_of_the_glass": {"calculated": 6, "passed": 5, "partly_crystallised": 1}}, "definitions": "The barrier for holes is the channel's valence edge less the insulator's, and that for electrons is the insulator's conduction edge less the channel's. By our own rule, the glass's valence edge passes over one filled level for every 20 anions, which in oxides usually puts it 0.2 to 0.7 eV under the highest, and with nitrogen can put it further. Its conduction edge passes over up to as many empty levels that are spread over fewer than ten atoms.", "notes_on_the_results": {"caveats": ["The channel has next to no gap in this calculation, and any that the real one has would lower the barrier for electrons."]}, "run_times": ["r²SCAN and HSE06 on the channel's crystal in our DFT code (8 atoms): 296 s on 16 vCPUs (Intel Xeon).", "melt and quench of the insulator on the channel with PET-MAD, 10 runs (275 atoms): 616 to 1,248 s each on 16 vCPUs (AMD EPYC, Intel Xeon).", "r²SCAN relaxation of the stack in our DFT code, 10 runs (275 atoms): 329 to 1,040 s each on 16 vCPUs (AMD EPYC, Intel Xeon).", "melt, quench and vibrations of the glass with PET-MAD, on its energy's gradient, 6 runs (105 atoms): 5,042 to 5,521 s each on 4 vCPUs (AMD EPYC).", "r²SCAN relaxation of the glass in our DFT code, 6 runs (105 atoms): 100 to 505 s each on 16 vCPUs (AMD EPYC, Intel Xeon).", "levels of the glass in our DFT code, once with HSE06 and twice with dielectric-dependent PBE0, 6 runs (105 atoms): 187 to 273 s each on 16 vCPUs (AMD EPYC)."]}